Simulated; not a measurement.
{"formula": "BaMnSn2Br8", "space_group": "P-1", "property": "refractive index and optical absorption", "method": {"name": "r²SCAN+U+rVV10 by independent particles, moved to HSE06's gap, without excitons, local fields, phonons or spin–orbit coupling", "program": "dft", "known_error": "We have no test on magnets, and in our tests on 54 other crystals with direct gaps over 1.2 eV, it missed the refractive index measured below the gap by 3% on average."}, "notes": ["In a magnet one shift for all transitions is crude, and those within an ion's own shell, which colour many such crystals, are missing. Local fields would lower the index and the absorption most for light polarised perpendicular to its layers. In our tests on four layered semiconductors, that index less the one within the layers was 0.2 to 0.6 too high, so a large birefringence may be half the real one, and a small one many times too small or of the wrong sign.", "Spin–orbit coupling, which is left out, narrows the band gap by an estimated 0.07 eV, and may move the onsets by as much.", "The onsets share the error of HSE06's gap. We have no test on such magnets, and in our tests on 44 magnetic insulators of 3d metals HSE06 missed the measured gap by 0.7 eV on average.", "The remaining notes are on the crystal's structure and ground state.", "In our tests on five chlorides and bromides, the gap in r²SCAN with a U was up to 1.5 eV too narrow.", "r²SCAN+U+rVV10 can choose the wrong magnetic order, or give one to a crystal that really has none."], "caution": "The crystal's structure or ground state is in some doubt; see the notes after the results.", "values": {"refractive_index_at_long_wavelengths": 2.15, "electronic_permittivity": 4.62, "refractive_index_at_589_nm": 2.25, "refractive_index_at_589_nm_by_polarisation": {"at 55° from c": 2.2, "at 30° from b": 2.26, "at 35° from c": 2.3}, "birefringence_at_long_wavelengths": 0.074, "birefringence_at_589_nm": 0.1, "abbe_number": 15, "onset_of_direct_absorption_at_1_per_μm_eV": 3.83, "onset_above_band_gap_eV": 0.16, "onset_of_direct_absorption_at_10_per_μm_eV": 3.97, "direct_absorption_at_589_nm_per_μm": 0, "efficiency_of_an_ideal_solar_cell_0.5_μm_thick_by_direct_absorption_percent": 0.2}, "structure": {"cell": {"a": 6.291, "b": 7.438, "c": 8.304, "alpha": 89.19, "beta": 104.77, "gamma": 94.8}, "sites": [["Ba", "1a", 0, 0, 0], ["Mn", "1b", 0, 0, 0.5], ["Sn", "2i", 0.5094, 0.5931, 0.2762], ["Br", "2i", 0.2203, 0.2274, 0.3399], ["Br", "2i", 0.3596, 0.042, 0.771], ["Br", "2i", 0.1378, 0.7223, 0.3615], ["Br", "2i", 0.251, 0.6098, -0.0358]], "relaxed_in": "r²SCAN+U+rVV10 (U = 1.7 eV on Mn)", "starting_structure": "a calculated one from the Alexandria database"}, "ground_state": {"method": "r²SCAN+U+rVV10", "program": "dft", "energy_above_hull_meV_per_atom": 59, "magnetic_order": "antiferromagnetic"}, "notes_on_the_results": {"notes": ["Every transition is moved up by 0.50 eV, which makes the least direct gap 3.73 eV, as in HSE06. The band gap in HSE06 is 3.67 eV, and without phonons nothing is absorbed between the two.", "The transition across r²SCAN+U+rVV10's least direct gap is weak: its Kane energy 2|p|²/m is 0.13 eV, as a mean over polarisations. The first transition at that point whose mean Kane energy is 1 eV or more lies 0.77 eV higher.", "Some polarisation reaches 1 per μm at 3.79 eV, and at 3.97 eV all of them do, a spread of 0.17 eV. The first polarisation lies at 19° from a and the last at 48° from c, 75° apart.", "Up to 11 eV, the mean ε₂, smoothed by 0.1 eV, has a peak of 7.0 at 5.2 eV.", "The remaining notes are on the crystal's structure and ground state.", "The crystal's relaxation moved far from the starting structure."]}, "run_times": {"this_property": ["HSE06 single point with band energies (24 atoms, 8 k-points, bands at 5 k-points, spin-polarised): 76 s on 32 vCPUs (Intel Xeon).", "r²SCAN+U+rVV10 single point with independent-particle optics (24 atoms, 56 k-points, 259 bands, k·p interpolation between the k-points, spin-polarised): 8.5 min on 16 vCPUs (Intel Xeon).", "r²SCAN+U+rVV10 single point with independent-particle optics (24 atoms, 56 k-points, 1 k-point for the optics, 74 empty bands, spin-polarised): 1.9 min on 16 vCPUs (Intel Xeon).", "Together these used 3.4 vCPU-hours."]}}